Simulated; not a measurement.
{"formula": "K2Nd2IrO7", "space_group": "R-3c", "property": "lattice thermal conductivity", "of": {"temperature_K": 600}, "method": {"name": "the phonons' Boltzmann equation with three-phonon, four-phonon and isotope scattering but none by spins, and wave-like tunnelling between branches, on forces from r²SCAN", "program": "Our DFT code, phono3py 4.13 and FourPhonon 1.3, with our own scripts for the force constants", "known_error": "In our tests near 300 K, some in PBEsol, crystals that were too anharmonic for this method or had imaginary modes came out at 0.3 to 4 times the measured value."}, "notes": ["The crystal is taken as perfectly ordered, and any mixing of its elements on one kind of site, as in a solid solution, would usually lower the conductivity, and greatly if their masses differ widely.", "An element's sites are numbered in the order in which the structure lists them.", "Wavevectors q are in the reciprocal axes of the conventional cell.", "Our tests of these vibrations against measurement had no crystal with a partly filled 4f shell in the core.", "The values leave out spin–orbit coupling.", "The remaining notes are on the crystal's structure and ground state.", "Nd is calculated as trivalent, with its 4f electrons held in the core, so their moment and levels are left out. Its PAW file is pslibrary's, regenerated with an added f projector that was set by agreement with VASP.", "With spin–orbit coupling a gap in r²SCAN is usually too narrow, so it needn't be nearer the real one than the gap without.", "The ground state's values with spin–orbit coupling are our DFT code's without it, plus the changes that VASP finds in r²SCAN, since our DFT code can't add it with our PAW files that hold 4f electrons in the core.", "The magnetic orders were compared without spin–orbit coupling, which is strong on Ir, and can change which is lowest.", "r²SCAN can choose the wrong magnetic order, or give one to a crystal that really has none."], "caution": "Some of these results are doubtful; see the notes after them.", "values": {"conductivity_W_per_m_K": null}, "structure": {"cell": {"a": 5.67, "c": 38.152}, "sites": [["K", "12c", 0, 0, 0.0869], ["Nd", "12c", 0, 0, 0.191], ["Ir", "6b", 0, 0, 0], ["O", "6a", 0, 0, 0.25], ["O", "36f", 0.0135, 0.4306, 0.1939]], "relaxed_in": "r²SCAN", "starting_structure": "a calculated one from the Materials Project"}, "ground_state": {"method": "r²SCAN", "program": "our DFT code", "energy_above_hull_meV_per_atom": 0, "magnetic_order_without_4f_moments": "antiferromagnetic"}, "notes_on_the_results": {"notes": ["The conductivity isn't settled, since at 600 K the calculated widths of its phonons are on average 8.0% of their frequencies, and we trust this perturbation theory only up to 8%. The fitted force constants give no imaginary phonon.", "The solution itself came to 1.44 W/(m K), as a mean over directions. That and the figures below may be far off, and count as no values. In our tests, crystals that were too anharmonic mostly came out at 0.4 to 0.9 times their measured conductivities, but CuI at 4 times. The force constants were fitted to the forces in 30 randomly displaced supercells, with Born charges found by perturbation theory in our DFT code with PBEsol+U, on the crystal as relaxed in that, with a U of 2.5 eV on Ir.", "By direction, the solution came to 1.31 W/(m K) in the plane of a and b, and 1.70 along c.", "The forces are those of the antiferromagnetic state that was calculated, at 0 K. Its spins then have less symmetry than the crystal, so the fit averages the force constants over their domains, and misses the harmonic forces by 0.7%. Heat that the spins carry is left out, and so is their scattering of phonons. That scattering would lower the lattice's part, above all where the spins are disordered. In our test at 300 K, MnF₂, MnO and MnTe, and NiO and Fe₂O₃ with a U, came out at 0.7 to 1.4 times their measured conductivities, but Cr₂O₃ at 3.4 times.", "The heat capacity is 2.65 MJ/(m³ K). In displacements as large as classical thermal motion's, the cubic forces are 23% of the harmonic ones. The strongest bonds set that figure, which says little of a loosely held atom. Over all the modes, most of which carry little heat, the phonons' widths are on average 8.0% of their frequencies. Four-phonon collisions make 23% of the scattering of those that carry the heat.", "Half of the heat is carried by phonons below 47 cm⁻¹, and nine tenths below 137, in a spectrum that reaches 703 and whose widest gap runs from 468 to 527. Half is carried by free paths of over 13 nm, in modes that hold 0.47% of the heat capacity. Half is carried by phonons that are faster than 2.3 km/s, and half by those that live longer than 5.1 ps. These medians follow whichever modes still carry the heat, so more scattering can raise them.", "By frequency, in steps of 50 cm⁻¹ from zero, the shares of the heat are 57, 28, 6, 3, 0, 0, 0 and 1%, with 4% above 400. By branch, counted from the lowest at each wavevector, the first 6 carry 23, 22, 16, 7, 15 and 1%, and the other 66 together 17%.", "These are the 8 modes with the largest shares of the heat on this mesh of 243 wavevectors, each with its number of equivalent wavevectors, its frequency, speed and lifetime, and their joint share: branch 3 at q = (1/9, 0, 0), ×6, 32 cm⁻¹, 3.9 km/s, 12 ps, 8.2%; branch 1 at q = (1/9, 0, 0), ×6, 17 cm⁻¹, 2.3 km/s, 28 ps, 6.5%; branch 2 at q = (1/9, 0, 0), ×6, 20 cm⁻¹, 2.6 km/s, 14 ps, 4.3%; branch 5 at q = (0, 1/9, 1), ×6, 56 cm⁻¹, 4.5 km/s, 3.8 ps, 3.6%; branch 5 at q = (0, 0, 1), a wave that triples the cell, ×2, 47 cm⁻¹, 5.1 km/s, 6.3 ps, 3.5%; branch 5 at q = (1/9, 0, 1), ×6, 56 cm⁻¹, 4.5 km/s, 3.6 ps, 3.4%; branch 1 at q = (0, 1/9, 1), ×6, 29 cm⁻¹, 2.4 km/s, 12 ps, 3.3%; branch 1 at q = (1/9, 0, 1), ×6, 29 cm⁻¹, 2.4 km/s, 11 ps, 3.2%. The modes nearest Γ also stand for the longer waves that the mesh misses, so their shares, and those of the lowest frequencies, depend on the mesh. The four-phonon rates are sampled at random, so the lifetime and share of a mode that is scattered mostly that way can be far off.", "It would be 23% higher without four-phonon scattering, the same with one isotope of each element, and the same by relaxation times, which treat every collision as resisting the flow. Tunnelling between modes gives 29% of it, or 0.42 W/(m K), which is left out of the shares of the heat above. Our own correction for the longest sound waves, which phono3py's mesh samples poorly, gives 13% of the conductivity. In grains of 100 nm, whose walls scatter every phonon, it is 1.26 W/(m K), or 88% as much. That includes 0.42 W/(m K) of tunnelling, which was calculated again with the walls' scattering added to the modes' widths. Of the heat in those grains, tunnelling aside, half is carried below 49 cm⁻¹ and nine tenths below 159, and the lowest three branches carry 55%. With tunnelling, the conductivity within such a grain is 1.15 W/(m K) along a, 1.15 along b and 1.48 along c. Tunnelling isn't calculated again for the mean values without four-phonon scattering and with one isotope of each element, but is held at 0.42 W/(m K).", "By the fitted force constants, the lowest optical mode at Γ is 53 cm⁻¹, moving the atoms mostly perpendicular to c, with 48% of its kinetic energy on Nd, 36% on Ir and 16% on O (16% on O2); and the lowest mode of the waves that double the cell, at q = (0, 0, 3/2), is 34 cm⁻¹, moving the atoms mostly perpendicular to c, with 44% of its kinetic energy on Nd, 31% on Ir and 16% on O (15% on O2). Under 40 cm⁻¹ the fit can be off by tens of cm⁻¹, and can hide a weak instability. A mode can be low because its atoms are heavy, so these shares needn't show which atom is held most loosely.", "At 600 K its phonons are strongly damped. Heat then also shifts their frequencies, which is left out, and can change the value by a third or more. The 4f levels of Nd, which scatter phonons and hold heat in a real crystal, are left out.", "A separate calculation of its harmonic spectrum, by frozen waves, found no imaginary mode at its own wavevectors.", "The remaining notes are on the crystal's structure and ground state.", "The ground state's band edges weren't searched for again with spin–orbit coupling, so its gap with that may be too wide.", "Without a U, the gap in r²SCAN of a compound with moments on an open d shell can be several times too narrow."]}, "run_times": {"this_property": ["Drawing of randomly displaced supercells: 2 s on 4 vCPUs (AMD EPYC).", "Our DFT code, r²SCAN single point, 34 runs (spin-polarised): from 48 s (144 atoms, 3 k-points) to 8.3 min (240 atoms, 12 k-points) on 16 vCPUs, summing to 89 min.", "Our DFT code, PBEsol+U single point, 3 runs (48 atoms, spin-polarised): from 31 s (18 k-points) to 78 s (64 k-points) on 16 vCPUs (AMD EPYC), summing to 2.8 min.", "Our DFT code, PBEsol+U relaxation (48 atoms, 30 k-points, spin-polarised, 6 steps): 4.3 min on 16 vCPUs (AMD EPYC).", "Our DFT code, PBEsol+U single point with band energies, 2 runs (48 atoms, 60 k-points, spin-polarised): 1.9 min (bands at 48 k-points) and 3.5 min (bands at 76 k-points) on 16 vCPUs (AMD EPYC).", "Our DFT code, PBEsol+U DFPT permittivity and Born charges with their ground state (48 atoms, 36 k-points, 144-point k-mesh for the field's response in a reduced basis, spin-polarised): 16 min on 32 vCPUs (AMD EPYC).", "phono3py and FourPhonon, phonon Boltzmann transport with three-phonon scattering and randomly sampled four-phonon processes, after a fit of force constants to given forces (24 atoms, 243 three-phonon q-points): 5.5 min on 16 vCPUs (AMD EPYC).", "Together these used 37 vCPU-hours."]}}